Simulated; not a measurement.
{"formula": "Ba3RuN3", "space_group": "P6_3/m", "property": "orbital make-up of the electronic states", "method": {"name": "r²SCAN, with Löwdin's projections of the states", "program": "our DFT code", "known_error": "In our tests on 61 crystals, our DFT code and VASP agreed within 0.05 eV on a centre and 1 point on a share nine times in ten, but another choice of orbitals often changes a share by 10 to 60% of itself, and typically moves a centre by 0.1 eV, or by 0.3 for an early metal's d and 0.7 for a metal's p."}, "notes": ["Our DFT code projects the states on free atoms' orbitals, made orthogonal by Löwdin's method, and our own script averages over energy, so counts and shares are approximate.", "A shell's centre is the mean energy of the middle 80% of its filled states, over all its element's atoms, and its marks are the means around their 10% and 90% points. Its count includes its share of the bonds, so a formally empty shell has one too.", "What a shell has below the lowest energy that is counted, as in the 2s bands of N, O and F, is left out, so its count can be short.", "Energies are from the Fermi level, and states are counted down to −12 eV, or −17 for Ba 5p. A shell may have gaps between its marks, so its centre is a mean and needn't be a level. Weight in a distant band can pull a mark far out, and the centre too.", "Densities of states are of both spins, and are converged to about 5%, except beside narrow peaks and in dips. Those at the Fermi level are averaged over about 0.1 eV, so beside a steep edge they take in its tail.", "The rest of the states lies in shells that aren't named, such as most elements' outer s, or in no orbital, as between the atoms. Most metals' empty p shells aren't projected on, so their neighbours' counts and shares take in part of that weight.", "The empty d shell of Ba is projected on for the shares, and not for the counts.", "The d shell of Ba is wide enough to take in part of the neighbours' states, so its weight at the Fermi level can be too high.", "These states are calculated without spin–orbit coupling, which would split Ba 5p.", "The remaining notes are on the crystal's structure and ground state.", "r²SCAN can give a metal moments that are too large, or that the real one lacks, and can choose the wrong order."], "caution": "The crystal's structure or ground state is in some doubt; see the notes after the results.", "values": {"filled_shells": {"Ba 5p": {"electrons_per_atom": 6.0, "centre_eV": -13.82, "lower_mark_eV": -14.9, "upper_mark_eV": -13.1}, "Ru 4d": {"electrons_per_atom": 6.3, "centre_eV": -4.18, "lower_mark_eV": -5.7, "upper_mark_eV": -1.1}, "N 2p": {"electrons_per_atom": 4.3, "centre_eV": -3.6, "lower_mark_eV": -5.5, "upper_mark_eV": -1.9}}, "states_at_the_fermi_level_per_eV_per_atom": 0.15, "mean_states_per_eV_per_atom_in_ranges_from_the_fermi_level": {"−1.5 to 0 eV": 0.29, "−0.3 to 0 eV": 0.19, "0 to 0.3 eV": 0.16, "0 to 1.5 eV": 0.53}, "shares_at_the_fermi_level_percent": {"Ba 5d": 65, "N 2p": 9, "Ru 4d": 9, "the rest": 17}, "states_at_the_fermi_level_per_eV_per_atom_of_its_element": {"Ba 5d": 0.22, "Ru 4d": 0.091, "N 2p": 0.031}}, "structure": {"cell": {"a": 8.23, "c": 5.554}, "sites": [["Ba", "6h", 0.362, 0.0935, 0.25], ["Ru", "2c", "1/3", "2/3", 0.25], ["N", "6h", 0.1201, 0.6859, 0.25]], "relaxed_in": "r²SCAN", "starting_structure": "a calculated one from the Materials Project"}, "ground_state": {"method": "r²SCAN", "program": "our DFT code", "energy_above_hull_meV_per_atom": 0, "magnetic_order": "antiferromagnetic"}, "notes_on_the_results": {"notes": ["Within 1.5 eV of the Fermi level the density of states, per eV and atom and averaged over about 0.1 eV, is highest (1.17) at −0.75 eV. It stays above half of that from −0.88 to −0.63 eV. Unaveraged, it is under 0.002, as in a gap or a very light band, from about −2.14 to −0.94 eV.", "The remaining notes are on the crystal's structure and ground state.", "The ground state's bands, in r²SCAN, touch or overlap only slightly, and that functional can close a real gap.", "The ground state leaves out spin–orbit coupling, which is strong on Ru, and can change or remove the moments, and with them the order and any gap."]}, "run_times": {"this_property": ["Our DFT code, r²SCAN single point with density of states, 2 runs (28 atoms, 100 k-points, 486-point k-mesh for the density of states, spin-polarised): 2.4 to 2.5 min each on 16 vCPUs (AMD EPYC).", "Of these, the runs added for the analysis of the shells (methods run: r²SCAN) used 41 vCPU-minutes.", "Of these, the runs added for the analysis of the Fermi level (methods run: r²SCAN) used 38 vCPU-minutes.", "A calculation may also rest on runs that weren't added for it."]}}